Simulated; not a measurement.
{"formula": "KVO3", "space_group": "Pbcm", "property": "the electronic and static permittivities, Born charges and optical vibrations at Γ", "method": {"name": "the dielectric response, starting from the crystal as relaxed in HSEsol", "program": "our DFT code", "run_in": "HSEsol", "as_run": ["Our DFT code calculated the response to a field and the vibrations at Γ by perturbation theory in HSEsol, for the relaxed crystal. The force constants come from a coarser k-mesh than usual, and are corrected by the change that r²SCAN shows between the two."], "by_quantity": ["birefringence: HSEsol, of the electrons alone, at long wavelengths; in size", "refractive index: HSEsol, of the electrons alone, at long wavelengths"], "in_general": "Perturbation theory gives the electronic permittivity and, except in most magnets, the Born charges. Where it can't take the ground state's functional, another stands in. Harmonic vibrations give the ions' part. Against measurements, r²SCAN's electronic permittivity was typically 5% off (HSE06's 2%), at worst 31% high or 66% low, and the top frequency 3%. Across 120 crystals, r²SCAN's static permittivity was typically 4% off below 20, and 21% above. Our DFT code gives the electrons' response and force constants. A repeat uses VASP. Our own scripts take slopes where runs give only forces or Berry phases, impose symmetry and sum rules, find the modes, and apply Gonze and Lee's formulas."}, "notes": ["Our DFT code calculated the response to a field and the vibrations at Γ by perturbation theory in HSEsol, for the relaxed crystal. The force constants come from a coarser k-mesh than usual, and are corrected by the change that r²SCAN shows between the two."], "caution": "Some of these results are doubtful; see the notes after them.", "values": {"electronic_permittivity": 3.0, "static_permittivity": null, "refractive_index": 1.733, "birefringence": 0.08, "lowest_optical_vibration_at_Γ_in_cm⁻¹": 35, "highest_vibration_at_Γ_without_the_longitudinal_shift_in_cm⁻¹": 1050, "highest_vibration_at_Γ_with_the_longitudinal_shift_in_cm⁻¹": 1066}, "structure": {"cell": {"a": 5.174, "b": 10.595, "c": 5.624}, "sites": [["K", "4d", 0.0606, 0.1042, 0.25], ["V", "4d", 0.4788, 0.8391, 0.25], ["O", "4c", 0.4115, 0.25, 0], ["O", "4d", 0.1653, 0.8514, 0.25], ["O", "4d", 0.3904, 0.4771, 0.25]], "relaxed_in": "HSEsol", "starting_structure": "a measured one from the Crystallography Open Database"}, "notes_on_the_results": {"notes": ["Electronic permittivity ε∞, with the ions held: 2.83 along a, 3.07 along b and 3.11 along c, with a mean of 3.00. Well below the gap and above the vibrations, the mean gives a refractive index of 1.733, and the birefringence is 0.080.", "Born charges in e, as means over directions: K +1.26 (principal values +1.10, +1.25 and +1.44), V +3.91 (principal values +3.18, +3.97 and +4.58), O1 −2.24 (principal values −4.94, −0.92 and −0.86), O2 −1.41 (principal values −2.56, −0.90 and −0.77), O3 −1.52 (principal values −2.95, −0.90 and −0.73).", "The static permittivity is too unsure to count as a result. It rests on a polar vibration so soft, at 35 cm⁻¹, that a small error in the forces would change it by more than a fifth. As calculated, the static permittivity would be 6.81 along a, 6.19 along b and 33.9 along c, with a mean of 15.6. The polar vibrations' mean frequency, weighted by what each adds and taken over inverse squares, is only roughly 40 cm⁻¹.", "Optical vibrations at Γ, without the longitudinal shift, run from 35 to 1050 cm⁻¹, and number 57. The lowest one's kinetic energy is 57% K and 37% O, and the highest one's 76% O and 24% V. With the field that a long polar wave brings, the highest frequency in any direction is 1066 cm⁻¹, and that vibration's kinetic energy is 69% O and 31% V."], "on_the_method": {"caveats": ["The static permittivity is too unsure to count as a result. It rests on a polar vibration so soft, at 35 cm⁻¹, that a small error in the forces would change it by more than a fifth."]}}, "run_times": {"this_calculation": ["Our DFT code, HSEsol DFPT Γ-point phonons with their ground state (20 atoms, 18 k-points): 18 min on 16 vCPUs (AMD EPYC).", "Our DFT code, r²SCAN DFPT Γ-point phonons with their ground state, 2 runs (20 atoms): 19 s (18 k-points) and 21 s (36 k-points) on 16 vCPUs (AMD EPYC).", "Our DFT code, HSEsol single point (20 atoms, 8 k-points): 40 s on 16 vCPUs (Intel Xeon).", "Our DFT code, HSEsol DFPT permittivity and Born charges with their ground state (20 atoms, 8 k-points): 2.7 min on 16 vCPUs (Intel Xeon).", "Together these used 5.8 vCPU-hours."]}}